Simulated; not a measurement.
{"step": "AlH(CH3)2I* → AlH(CH3)2* + I*", "face": "θ-CuAl₂(001)", "about": "Part of a network of reactions for the thermal atomic layer deposition of CuAl2 on itself. The slab was cut from the crystal at rev-vdW-DF2's lattice (a = 6.044, c = 4.870 Å), and is 7.1 Å thick, with its lowest 55% of atoms held and Al outermost. In rev-vdW-DF2 it had the lowest surface energy of 29 endings of 9 low-index faces that aren't polar, each in its smallest cell, at chemical potentials midway between those of the film's equilibria with its two neighbouring solids. In rev-vdW-DF2's tests of this slab with Cl, CO and an adatom, a finer k-mesh than the energies' moved an energy of adsorption by up to 0.07 eV (5.8%), a wider cell (where the site was the same) by 0.02 eV (1.8%), and more held layers by 0.10 eV (8.0%), where the percentages are of those energies' mean size. The film is taken to be this form of the crystal, though it may grow in another, or be amorphous.", "method": "Plane-wave PAW DFT in our DFT code. rev-vdW-DF2 made the structures and vibrations, from starts that learned potentials proposed, and r²SCAN+rVV10, optB88-vdW and RPBE are single points on those structures. optB88-vdW is close kin to rev-vdW-DF2, so their agreement shows little, and RPBE has no dispersion, so it binds large fragments too weakly. A star marks what is adsorbed. Each fragment is alone in its cell on a clean face, where a film that grows is crowded and rough. Energies are electronic, with no zero-point energy unless they say so. The slab is Al64Cu24, with its lowest 48 atoms held, in a cell of 1.46 nm² by 25 Å, with a dipole correction. Its k-mesh is 3×3 for structures and 3×3 for energies, which are extrapolated from a Gaussian smearing of 0.2 eV. Each energy had a search for lower electronic states. rev-vdW-DF2's also tested for a magnet, and the other methods have spin only where it found one. Wavenumbers are with the slab held still, so by the reduced mass the stretch of a bond to one of its atoms is too low, by up to about half where that atom is much the lighter. Reactants and products are each at their lowest found, and apart, from runs that aren't among those timed here. For a metal complex that any cycle doses, a whole silane, H2, O2, O3 and N2O, that is only among the forms in which it lands from the gas. Atoms count as bonded within 1.22 times the sum of their covalent radii plus 0.1 Å, and hollows of different stacking aren't told apart.", "search": "The learned potential PET-MAD began 18 scans and 40 guesses with the bonds half made, and refined the lowest, which it also tried at 24 other places. Another learned potential climbed from 32 copies of the lowest tops. DFT tried 4 of the lowest paths, and a lower one may exist. Moves between sites and conformers are taken to be faster than the step. One calculator jumped between all these structures, which is the likely cause of any warning on its trajectory's energy.", "known_errors": ["Against 15 barriers of small molecules on Ru, Rh, Ir and NiAl, derived from measurements (three are those of functionals that match molecular beams, one of them RPBE), the mean absolute error was 0.41 eV (46% of the mean size) in rev-vdW-DF2, 0.50 (55%) in r²SCAN+rVV10, 0.35 (39%) in optB88-vdW and 0.16 (18%) in RPBE. On average rev-vdW-DF2 put the 7 from the gas 0.56 eV (77%) too low, the 5 splittings on the surface 0.29 eV (31%) too low and the 3 recombinations 0.28 eV (22%) too high. In rev-vdW-DF2, 29 differences between them of over 0.2 eV (0.87 on average) were 58% off, and 86% had the right sign. So rev-vdW-DF2 missed our pass mark (0.2 eV and 25%, with differences under 50% off and 85% right in sign). RPBE met it. Trends between faces are barely tested. No measured case had a halogen, a precursor or a large ligand, or was on Mo or a silicide.", "In all 26 whole reactions that were checked against tabulated enthalpies (of metal halides, carbonyls and RuO₄), all four methods put the way from the gaseous precursor to the film too far uphill, by a mean 1.6 to 1.9 eV a molecule (47% to 57% of the mean size). Their spread doesn't show this error, and how it's shared among the steps is unknown.", "A random 162 steps were searched again on PET-MAD alone, about three times as hard and from another seed. In rev-vdW-DF2 its top was over 0.1 eV lower (about 14% of a typical barrier) in 24, and that much higher in 11. Only 10 of the lower ones were converged saddles that lead to the products, and those were at most 0.5 eV lower.", "As a test of the program alone, VASP made r²SCAN+rVV10 single points on the same structures for 1099 steps of smaller fragments without spin. Its barriers differed from our DFT code's by a mean 0.004 eV (0.6% of their mean size), and by at most 0.03."], "outcome": "The top is a saddle that was converged on DFT's forces, with a negative curvature along its mode. DFT relaxations from its two sides gave the structures before and after it. Those could stop at 0.05 eV/Å, so either may be a shelf and no true minimum. The Al–I distance is already 3.27 Å in the minimum before this saddle, which is past what counts as a bond. DFT also followed that first stretch, and its top lies 0.07 eV lower in rev-vdW-DF2, though that is no converged saddle.", "top_above_the_reactants_eV": {"rev-vdW-DF2": -0.01, "r²SCAN+rVV10": -0.11, "optB88-vdW": 0.05, "RPBE": 0.13, "range": "0.24 eV, of values near zero (0.16 eV without RPBE)"}, "reaction_energy_eV": {"rev-vdW-DF2": -0.04, "r²SCAN+rVV10": -0.21, "optB88-vdW": 0.05, "RPBE": 0.05, "range": "0.26 eV, of values near zero (0.26 eV without RPBE)", "signs": "differ"}, "rates": {"about": "By transition-state theory, at kT/h over the highest in free energy of the top and the two sides, with no tunnelling, diffusion or count of equivalent paths. Where two fragments meet, a constant is per site, and is to be multiplied by both coverages. The adsorbate's atoms vibrate harmonically on a rigid slab, with imaginary modes and those under 50 cm⁻¹ raised to that, which understates the entropy of what is loosely bound.", "°C": [200, 300, 400], "forward": {"rev-vdW-DF2_zero_point_change_to_the_top_eV": -0.01, "rev-vdW-DF2_prefactor_over_the_top_at_300_°C_per_s": "1.2e+12", "log10_rate_constant_per_s": {"rev-vdW-DF2": [12.3, 12.3, 12.2], "r²SCAN+rVV10": [13.0, 13.1, 13.0], "optB88-vdW": [11.7, 11.7, 11.8], "RPBE": [10.8, 11.0, 11.2], "range": [2.2, 2.1, 1.8], "range_without_RPBE": [1.3, 1.4, 1.2]}}, "backward": {"rev-vdW-DF2_zero_point_change_to_the_top_eV": 0.0, "rev-vdW-DF2_prefactor_over_the_top_at_300_°C_per_s": "7.2e+11", "log10_rate_constant_per_s": {"rev-vdW-DF2": [11.5, 11.6, 11.6], "r²SCAN+rVV10": [10.4, 10.9, 11.1], "optB88-vdW": [11.8, 11.8, 11.8], "RPBE": [10.9, 11.1, 11.2], "range": [1.4, 0.9, 0.7], "range_without_RPBE": [1.4, 0.9, 0.7]}}}, "in_rev-vdW-DF2": {"apart": {"AlH(CH3)2I*": "H to 1 Al; I to 1 Al", "AlH(CH3)2*": "Al to 3 Al; H to 1 Al", "I*": "I to 2 Al"}, "along_the_path": {"before": {"eV_against_the_top_on_the_structures_mesh": -0.08, "parting_Al1–I11_Å": 3.27, "bonded": "Al to 3 Al; H to 1 Al; I to 1 Al"}, "top": {"eV_against_the_top_on_the_structures_mesh": 0.0, "parting_Al1–I11_Å": 4.2, "bonded": "Al to 3 Al; H to 1 Al; I to 1 Al"}, "after": {"eV_against_the_top_on_the_structures_mesh": -0.06, "parting_Al1–I11_Å": 4.8, "bonded": "Al to 3 Al; H to 1 Al; I to 2 Al"}}, "at_the_top": {"bonds_to_the_slab_Å": {"Al1–Al(s)": [2.81, 2.82, 3.03], "H10–Al(s)": [1.73], "I11–Al(s)": [2.67]}, "own_bonds_Å": {"Al1–C2": 1.98, "Al1–C6": 1.98, "Al1–H10": 1.75}, "bader_charge_e": -1.0, "bader_charges_e": {"Al1": 1.94, "C2": -0.71, "C6": -0.71, "I11": -0.67}, "work_function_eV": {"clean": 4.06, "with_it": 4.27}, "largest_move_of_a_slab_atom_Å": 0.29, "wavenumbers_cm-1": "12i 21 71 73 82 103 104 104 109 129 168 199 534 540 575 634 646 672 701 1016 1161 1165 1388 1392 1393 1399 1510 2915 2919 2988 2990 3008 3010", "structure_Å": "Al1 0.00 0.00 2.31; C2 -0.97 1.47 3.22; H3 -0.41 2.42 3.21; H4 -1.97 1.66 2.81; H5 -1.10 1.18 4.28; C6 1.46 -0.99 3.23; H7 2.41 -0.44 3.20; H8 1.62 -2.00 2.83; H9 1.17 -1.08 4.29; H10 -1.20 -1.19 1.89; I11 3.01 2.92 2.59; Al(s) 1.40 -0.50 -0.07; Al(s) -1.56 -1.56 0.23; Al(s) -0.50 1.40 -0.07; Al(s) 2.45 2.45 0.03"}}, "notes": ["In r²SCAN+rVV10 the top lies below the reactants or the products, so the barrier is only the rise to the higher of those."], "run_times": ["a search for a fragment's poses with the learned potential PET-MAD (99 atoms): 625 s on 16 vCPUs (AMD EPYC).", "a search for a step's saddles with the learned potential PET-MAD (99 atoms): 905 s on 16 vCPUs (AMD EPYC).", "rev-vdW-DF2 search for a saddle and its ends in our DFT code, with the learned potential PET-MAD choosing the steps, 3 runs (99 atoms): 553 to 1,133 s each on 16 vCPUs (AMD EPYC).", "rev-vdW-DF2 relaxation of a slab in our DFT code (88 atoms): 45 s on 16 vCPUs (AMD EPYC).", "rev-vdW-DF2 single point on a slab in our DFT code, with a search for lower electronic states, 3 runs (88 to 99 atoms): 29 to 377 s each on 16 vCPUs (AMD EPYC).", "r²SCAN+rVV10 single point on a slab in our DFT code, with a search for lower electronic states, 2 runs (88 to 99 atoms): 112 to 211 s each on 16 vCPUs (AMD EPYC).", "optB88-vdW single point on a slab in our DFT code, with a search for lower electronic states, 2 runs (88 to 99 atoms): 32 to 81 s each on 16 vCPUs (AMD EPYC).", "RPBE single point on a slab in our DFT code, with a search for lower electronic states, 2 runs (88 to 99 atoms): 34 to 42 s each on 16 vCPUs (AMD EPYC).", "searches for saddles and their ends with a learned potential, and not DFT (99 atoms): 23 s on one shared H100.", "rev-vdW-DF2 force constants of an adsorbate by finite differences in our DFT code, 2 runs (99 atoms): 903 to 1,330 s each on 16 vCPUs (AMD EPYC)."]}